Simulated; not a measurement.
{"series": "Core levels after adsorption of aniline on hydroxylated HfO₂", "what_changes": "its form and face", "about": "These values are gathered from the members' own records, and the series may have further members that aren't given here. A pair of members is compared in the methods that have both. The methods disagree on it if two put it in opposite orders, each by more than any stated margin, and it's otherwise too close to tell if one is within that margin. Signs are counted likewise. A percentage is null where the mean size is within the margin. Agreement between methods doesn't show that they're right.", "quantities": [{"quantity": "N 1s binding energy from the clean face's vacuum level, in eV", "methods_and_checks": ["Plane-wave PAW DFT in VASP 6.6.1, as the difference of total energies with and without a core hole, corrected on a surface for the hole's periodic images. Each functional takes the same structure, which r²SCAN+rVV10 in our DFT code relaxed, mostly from a learned potential's proposal. Each element's binding energies are tied to one measured line, so the functionals' agreement on their size shows little, and it's their changes between members that test them. The runs have a frozen core, and on our test molecules r²SCAN's 2p shifts of Al, Si, P and S were on average 6 to 7% larger than all-electron PySCF's, by up to 0.6 eV, and some metals' were off by as large a share or more. A small shift whose initial- and final-state parts nearly cancel can be off by a larger one. A member with unlike atoms of an element gives the sort that its note names. Unless the quantity names an element, that atom can be of another element from one member to the next, as the one that binds comes first. Outside metals each face has its own zero, its vacuum level, so a change of binding energy between faces includes that of their potentials, and spectra wouldn't show it as it stands. Members can differ in their site and coverage, and their own records have the known errors."], "members": [{"member": "hydroxylated monoclinic HfO₂(-111), with 2.3 terminal OH and 2.3 bridging OH per nm²", "note": "1s of N in aniline, bonded to 2 H and C, and to Hf of the surface; its sort is unchecked against measurements", "r²SCAN": 404.83, "HSE06": 404.88, "PBEsol": 404.79}, {"member": "hydroxylated monoclinic HfO₂(001), with 7.6 bridging OH per nm²", "note": "1s of N in aniline, bonded to 2 H and C, and to Hf of the surface; its sort is unchecked against measurements", "r²SCAN": 404.96, "HSE06": 405.03, "PBEsol": 404.91}, {"member": "amorphous HfO₂ with 6.7 OH per nm²", "note": "1s of N in aniline, bonded to 2 H and C, and to Hf of the surface; its sort is unchecked against measurements", "r²SCAN": 404.33, "HSE06": 404.38, "PBEsol": 404.29}], "agreement": {"margin": 0.1, "all methods": {"on_each_member's_sign": {"agree": 3, "disagree": 0}, "on_each_pair's_order": {"agree": 3, "disagree": 0}}, "HSE06 against r²SCAN": {"on_each_member's_sign": {"agree": 3, "disagree": 0}, "on_each_pair's_order": {"agree": 3, "disagree": 0}, "mean_difference": 0.0567, "mean_absolute_difference_as_percent_of_the_mean_size": 0.0, "mean_absolute_difference_in_changes_between_members_as_percent_of_their_mean_size": 3.2}, "PBEsol against r²SCAN": {"on_each_member's_sign": {"agree": 3, "disagree": 0}, "on_each_pair's_order": {"agree": 3, "disagree": 0}, "mean_difference": -0.0433, "mean_absolute_difference_as_percent_of_the_mean_size": 0.0, "mean_absolute_difference_in_changes_between_members_as_percent_of_their_mean_size": 1.6}}}, {"quantity": "shift from free aniline's N bonded to 2 H and C, in eV", "methods_and_checks": ["Plane-wave PAW DFT in VASP 6.6.1, as the difference of total energies with and without a core hole, corrected on a surface for the hole's periodic images. Each functional takes the same structure, which r²SCAN+rVV10 in our DFT code relaxed, mostly from a learned potential's proposal. Each element's binding energies are tied to one measured line, so the functionals' agreement on their size shows little, and it's their changes between members that test them. The runs have a frozen core, and on our test molecules r²SCAN's 2p shifts of Al, Si, P and S were on average 6 to 7% larger than all-electron PySCF's, by up to 0.6 eV, and some metals' were off by as large a share or more. A small shift whose initial- and final-state parts nearly cancel can be off by a larger one. A member with unlike atoms of an element gives the sort that its note names. Unless the quantity names an element, that atom can be of another element from one member to the next, as the one that binds comes first. Outside metals each face has its own zero, its vacuum level, so a change of binding energy between faces includes that of their potentials, and spectra wouldn't show it as it stands. Members can differ in their site and coverage, and their own records have the known errors."], "members": [{"member": "hydroxylated monoclinic HfO₂(-111), with 2.3 terminal OH and 2.3 bridging OH per nm²", "note": "1s of N in aniline, bonded to 2 H and C, and to Hf of the surface; counted from free aniline's N bonded to 2 H and C; its sort is unchecked against measurements", "r²SCAN": -0.45, "HSE06": -0.4, "PBEsol": -0.52}, {"member": "hydroxylated monoclinic HfO₂(001), with 7.6 bridging OH per nm²", "note": "1s of N in aniline, bonded to 2 H and C, and to Hf of the surface; counted from free aniline's N bonded to 2 H and C; its sort is unchecked against measurements", "r²SCAN": -0.33, "HSE06": -0.25, "PBEsol": -0.4}, {"member": "amorphous HfO₂ with 6.7 OH per nm²", "note": "1s of N in aniline, bonded to 2 H and C, and to Hf of the surface; counted from free aniline's N bonded to 2 H and C; its sort is unchecked against measurements", "r²SCAN": -0.96, "HSE06": -0.89, "PBEsol": -1.02}], "agreement": {"margin": 0.1, "all methods": {"on_each_member's_sign": {"agree": 3, "disagree": 0}, "on_each_pair's_order": {"agree": 3, "disagree": 0}}, "HSE06 against r²SCAN": {"on_each_member's_sign": {"agree": 3, "disagree": 0}, "on_each_pair's_order": {"agree": 3, "disagree": 0}, "mean_difference": 0.0667, "mean_absolute_difference_as_percent_of_the_mean_size": 11.5, "mean_absolute_difference_in_changes_between_members_as_percent_of_their_mean_size": 4.8}, "PBEsol against r²SCAN": {"on_each_member's_sign": {"agree": 3, "disagree": 0}, "on_each_pair's_order": {"agree": 3, "disagree": 0}, "mean_difference": -0.0667, "mean_absolute_difference_as_percent_of_the_mean_size": 11.5, "mean_absolute_difference_in_changes_between_members_as_percent_of_their_mean_size": 1.6}}}, {"quantity": "C 1s binding energy from the clean face's vacuum level, in eV", "methods_and_checks": ["Plane-wave PAW DFT in VASP 6.6.1, as the difference of total energies with and without a core hole, corrected on a surface for the hole's periodic images. Each functional takes the same structure, which r²SCAN+rVV10 in our DFT code relaxed, mostly from a learned potential's proposal. Each element's binding energies are tied to one measured line, so the functionals' agreement on their size shows little, and it's their changes between members that test them. The runs have a frozen core, and on our test molecules r²SCAN's 2p shifts of Al, Si, P and S were on average 6 to 7% larger than all-electron PySCF's, by up to 0.6 eV, and some metals' were off by as large a share or more. A small shift whose initial- and final-state parts nearly cancel can be off by a larger one. A member with unlike atoms of an element gives the sort that its note names. Unless the quantity names an element, that atom can be of another element from one member to the next, as the one that binds comes first. Outside metals each face has its own zero, its vacuum level, so a change of binding energy between faces includes that of their potentials, and spectra wouldn't show it as it stands. Members can differ in their site and coverage, and their own records have the known errors."], "members": [{"member": "hydroxylated monoclinic HfO₂(-111), with 2.3 terminal OH and 2.3 bridging OH per nm²", "note": "1s of C in aniline, bonded to 2 C and N; its sort is unchecked against measurements", "r²SCAN": 291.09, "HSE06": 291.18, "PBEsol": 291.09}, {"member": "hydroxylated monoclinic HfO₂(001), with 7.6 bridging OH per nm²", "note": "1s of C in aniline, bonded to 2 C and N; its sort is unchecked against measurements", "r²SCAN": 291.11, "HSE06": 291.21, "PBEsol": 291.11}, {"member": "amorphous HfO₂ with 6.7 OH per nm²", "note": "1s of C in aniline, bonded to 2 C and N; its sort is unchecked against measurements", "r²SCAN": 290.55, "HSE06": 290.64, "PBEsol": 290.54}], "agreement": {"margin": 0.1, "all methods": {"on_each_member's_sign": {"agree": 3, "disagree": 0}, "on_each_pair's_order": {"agree": 2, "disagree": 0, "too_close_to_tell": 1}}, "HSE06 against r²SCAN": {"on_each_member's_sign": {"agree": 3, "disagree": 0}, "on_each_pair's_order": {"agree": 2, "disagree": 0, "too_close_to_tell": 1}, "mean_difference": 0.0933, "mean_absolute_difference_as_percent_of_the_mean_size": 0.0, "mean_absolute_difference_in_changes_between_members_as_percent_of_their_mean_size": 1.8}, "PBEsol against r²SCAN": {"on_each_member's_sign": {"agree": 3, "disagree": 0}, "on_each_pair's_order": {"agree": 2, "disagree": 0, "too_close_to_tell": 1}, "mean_difference": -0.00333, "mean_absolute_difference_as_percent_of_the_mean_size": 0.0, "mean_absolute_difference_in_changes_between_members_as_percent_of_their_mean_size": 1.8}}}, {"quantity": "shift from free aniline's C bonded to N and 2 C, in eV", "methods_and_checks": ["Plane-wave PAW DFT in VASP 6.6.1, as the difference of total energies with and without a core hole, corrected on a surface for the hole's periodic images. Each functional takes the same structure, which r²SCAN+rVV10 in our DFT code relaxed, mostly from a learned potential's proposal. Each element's binding energies are tied to one measured line, so the functionals' agreement on their size shows little, and it's their changes between members that test them. The runs have a frozen core, and on our test molecules r²SCAN's 2p shifts of Al, Si, P and S were on average 6 to 7% larger than all-electron PySCF's, by up to 0.6 eV, and some metals' were off by as large a share or more. A small shift whose initial- and final-state parts nearly cancel can be off by a larger one. A member with unlike atoms of an element gives the sort that its note names. Unless the quantity names an element, that atom can be of another element from one member to the next, as the one that binds comes first. Outside metals each face has its own zero, its vacuum level, so a change of binding energy between faces includes that of their potentials, and spectra wouldn't show it as it stands. Members can differ in their site and coverage, and their own records have the known errors."], "members": [{"member": "hydroxylated monoclinic HfO₂(-111), with 2.3 terminal OH and 2.3 bridging OH per nm²", "note": "1s of C in aniline, bonded to 2 C and N; counted from free aniline's C bonded to N and 2 C; its sort is unchecked against measurements", "r²SCAN": -0.25, "HSE06": -0.23, "PBEsol": -0.31}, {"member": "hydroxylated monoclinic HfO₂(001), with 7.6 bridging OH per nm²", "note": "1s of C in aniline, bonded to 2 C and N; counted from free aniline's C bonded to N and 2 C; its sort is unchecked against measurements", "r²SCAN": -0.23, "HSE06": -0.2, "PBEsol": -0.29}, {"member": "amorphous HfO₂ with 6.7 OH per nm²", "note": "1s of C in aniline, bonded to 2 C and N; counted from free aniline's C bonded to N and 2 C; its sort is unchecked against measurements", "r²SCAN": -0.79, "HSE06": -0.76, "PBEsol": -0.86}], "agreement": {"margin": 0.1, "all methods": {"on_each_member's_sign": {"agree": 3, "disagree": 0}, "on_each_pair's_order": {"agree": 2, "disagree": 0, "too_close_to_tell": 1}}, "HSE06 against r²SCAN": {"on_each_member's_sign": {"agree": 3, "disagree": 0}, "on_each_pair's_order": {"agree": 2, "disagree": 0, "too_close_to_tell": 1}, "mean_difference": 0.0267, "mean_absolute_difference_as_percent_of_the_mean_size": 6.3, "mean_absolute_difference_in_changes_between_members_as_percent_of_their_mean_size": 1.8}, "PBEsol against r²SCAN": {"on_each_member's_sign": {"agree": 3, "disagree": 0}, "on_each_pair's_order": {"agree": 2, "disagree": 0, "too_close_to_tell": 1}, "mean_difference": -0.0633, "mean_absolute_difference_as_percent_of_the_mean_size": 15.0, "mean_absolute_difference_in_changes_between_members_as_percent_of_their_mean_size": 1.8}}}, {"quantity": "shift from free aniline's C bonded to H and 2 C, in eV", "methods_and_checks": ["Plane-wave PAW DFT in VASP 6.6.1, as the difference of total energies with and without a core hole, corrected on a surface for the hole's periodic images. Each functional takes the same structure, which r²SCAN+rVV10 in our DFT code relaxed, mostly from a learned potential's proposal. Each element's binding energies are tied to one measured line, so the functionals' agreement on their size shows little, and it's their changes between members that test them. The runs have a frozen core, and on our test molecules r²SCAN's 2p shifts of Al, Si, P and S were on average 6 to 7% larger than all-electron PySCF's, by up to 0.6 eV, and some metals' were off by as large a share or more. A small shift whose initial- and final-state parts nearly cancel can be off by a larger one. A member with unlike atoms of an element gives the sort that its note names. Unless the quantity names an element, that atom can be of another element from one member to the next, as the one that binds comes first. Outside metals each face has its own zero, its vacuum level, so a change of binding energy between faces includes that of their potentials, and spectra wouldn't show it as it stands. Members can differ in their site and coverage, and their own records have the known errors."], "members": [{"member": "hydroxylated monoclinic HfO₂(-111), with 2.3 terminal OH and 2.3 bridging OH per nm²", "note": "1s of C in aniline, bonded to H and 2 C; counted from free aniline's C bonded to H and 2 C (the one at 289.86 eV in r²SCAN, 1.39 and 1.40 Å from its heavy neighbours); its sort is unchecked against measurements. Of its like atoms that share a line, only the one with the hole gives the shift. They differ in the gas, so a step to another member can include a change of atom.", "r²SCAN": 0.0, "HSE06": 0.03, "PBEsol": -0.09}, {"member": "hydroxylated monoclinic HfO₂(001), with 7.6 bridging OH per nm²", "note": "1s of C in aniline, bonded to H and 2 C; counted from free aniline's C bonded to H and 2 C (the one at 289.86 eV in r²SCAN, 1.39 and 1.40 Å from its heavy neighbours); its sort is unchecked against measurements. Of its like atoms that share a line, only the one with the hole gives the shift. They differ in the gas, so a step to another member can include a change of atom.", "r²SCAN": 0.0, "HSE06": 0.04, "PBEsol": -0.08}, {"member": "amorphous HfO₂ with 6.7 OH per nm²", "note": "1s of C in aniline, bonded to H and 2 C; counted from free aniline's C bonded to H and 2 C (the one at 289.86 eV in r²SCAN, 1.39 and 1.40 Å from its heavy neighbours); its sort is unchecked against measurements. Of its like atoms that share a line, only the one with the hole gives the shift. They differ in the gas, so a step to another member can include a change of atom.", "r²SCAN": -0.4, "HSE06": -0.37, "PBEsol": -0.5}], "agreement": {"margin": 0.1, "all methods": {"on_each_member's_sign": {"agree": 1, "disagree": 0, "too_close_to_tell": 2}, "on_each_pair's_order": {"agree": 2, "disagree": 0, "too_close_to_tell": 1}}, "HSE06 against r²SCAN": {"on_each_member's_sign": {"agree": 1, "disagree": 0, "too_close_to_tell": 2}, "on_each_pair's_order": {"agree": 2, "disagree": 0, "too_close_to_tell": 1}, "mean_difference": 0.0333, "mean_absolute_difference_as_percent_of_the_mean_size": 25.0, "mean_absolute_difference_in_changes_between_members_as_percent_of_their_mean_size": 2.5}, "PBEsol against r²SCAN": {"on_each_member's_sign": {"agree": 1, "disagree": 0, "too_close_to_tell": 2}, "on_each_pair's_order": {"agree": 2, "disagree": 0, "too_close_to_tell": 1}, "mean_difference": -0.09, "mean_absolute_difference_as_percent_of_the_mean_size": 67.5, "mean_absolute_difference_in_changes_between_members_as_percent_of_their_mean_size": 5.0}}}, {"quantity": "shift from the substrate's own line, of a surface atom that the species has changed, in eV", "methods_and_checks": ["Plane-wave PAW DFT in VASP 6.6.1, as the difference of total energies with and without a core hole, corrected on a surface for the hole's periodic images. Each functional takes the same structure, which r²SCAN+rVV10 in our DFT code relaxed, mostly from a learned potential's proposal. Each element's binding energies are tied to one measured line, so the functionals' agreement on their size shows little, and it's their changes between members that test them. The runs have a frozen core, and on our test molecules r²SCAN's 2p shifts of Al, Si, P and S were on average 6 to 7% larger than all-electron PySCF's, by up to 0.6 eV, and some metals' were off by as large a share or more. A small shift whose initial- and final-state parts nearly cancel can be off by a larger one. A member with unlike atoms of an element gives the sort that its note names. Unless the quantity names an element, that atom can be of another element from one member to the next, as the one that binds comes first. Outside metals each face has its own zero, its vacuum level, so a change of binding energy between faces includes that of their potentials, and spectra wouldn't show it as it stands. Members can differ in their site and coverage, and their own records have the known errors."], "members": [{"member": "hydroxylated monoclinic HfO₂(-111), with 2.3 terminal OH and 2.3 bridging OH per nm²", "note": "4f7/2 of surface Hf bonded to 6 O, and to N of the species; its sort is unchecked against measurements", "r²SCAN": -0.29, "HSE06": -0.3, "PBEsol": -0.28}, {"member": "hydroxylated monoclinic HfO₂(001), with 7.6 bridging OH per nm²", "note": "4f7/2 of surface Hf bonded to 6 O, and to N of the species; its sort is unchecked against measurements", "r²SCAN": -0.12, "HSE06": -0.13, "PBEsol": -0.12}, {"member": "amorphous HfO₂ with 6.7 OH per nm²", "note": "4f7/2 of surface Hf bonded to 6 O, and to N of the species; its sort is unchecked against measurements", "r²SCAN": 0.31, "HSE06": 0.33, "PBEsol": 0.28}], "agreement": {"margin": 0.1, "all methods": {"on_each_member's_sign": {"agree": 3, "disagree": 0}, "on_each_pair's_order": {"agree": 3, "disagree": 0}}, "HSE06 against r²SCAN": {"on_each_member's_sign": {"agree": 3, "disagree": 0}, "on_each_pair's_order": {"agree": 3, "disagree": 0}, "mean_difference": 0.0, "mean_absolute_difference_as_percent_of_the_mean_size": 5.6, "mean_absolute_difference_in_changes_between_members_as_percent_of_their_mean_size": 5.0}, "PBEsol against r²SCAN": {"on_each_member's_sign": {"agree": 3, "disagree": 0}, "on_each_pair's_order": {"agree": 3, "disagree": 0}, "mean_difference": -0.00667, "mean_absolute_difference_as_percent_of_the_mean_size": 5.6, "mean_absolute_difference_in_changes_between_members_as_percent_of_their_mean_size": 6.7}}}]}